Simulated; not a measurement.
{"formula": "RbPbMnBr5", "space_group": "C2/c", "property": "magnetic ordering temperature, exchange couplings and magnons", "method": {"name": "r²SCAN+U+rVV10 (U = 1.7 eV on Mn) fit to collinear orders' energies, with a classical Monte Carlo", "program": "The DFT code and UppASD 6.0.2", "known_error": "On oxides and fluorides with a U it was mostly too low, and came within a quarter of the measured ordering temperature for 7 of 9 in our first test but only 1 of 11 in a second, where it gave 0.1 to 2 times the measured one, and it was far too high for a ferromagnetic iodide."}, "notes": ["The couplings are from the energies of collinear orders, with the relaxed crystal held. 12 runs were made, in cells of up to 32 atoms. The k-meshes have 8 to 27 points.", "The Curie–Weiss temperature is much rougher than an ordering temperature, and can have the wrong sign where couplings compete.", "With the same couplings, quantum spins S would have mean-field and Curie–Weiss temperatures (S + 1)/S times as large as these classical ones.", "With a U the couplings and magnons may still be too strong. Classical spins order too low, which can hide that in the temperature.", "The values leave out spin–orbit coupling.", "The remaining notes are on the crystal's structure and ground state.", "In our tests on five chlorides and bromides, the gap in r²SCAN with a U was up to 1.5 eV too narrow.", "With spin–orbit coupling a gap in r²SCAN+U+rVV10 is usually too narrow, so it needn't be nearer the real one than the gap without.", "r²SCAN+U+rVV10 can choose the wrong magnetic order, or give one to a crystal that really has none."], "caution": "Some of these results are doubtful; see the notes after them.", "values": {"neel_temperature_K": null}, "structure": {"cell": {"a": 9.514, "b": 13.003, "c": 10.328, "beta": 113.12}, "sites": [["Rb", "4e", 0, 0.3585, 0.25], ["Pb", "4a", 0, 0, 0], ["Mn", "4e", 0, 0.6847, 0.25], ["Br", "4e", 0, 0.1031, 0.25], ["Br", "8f", 0.1284, 0.2097, 0.625], ["Br", "8f", 0.1741, 0.4279, 0.9493]], "relaxed_in": "r²SCAN+U+rVV10 (U = 1.7 eV on Mn)", "starting_structure": "a calculated one from the Alexandria database"}, "ground_state": {"method": "r²SCAN+U+rVV10", "program": "dft", "energy_above_hull_meV_per_atom": 74, "magnetic_order": "antiferromagnetic"}, "notes_on_the_results": {"notes": ["The fit is too poor for any of the figures below to be given as a value. Such a misfit comes from couplings of more than two spins, from orbitals that are filled differently in different orders, or from longer couplings than could be fitted.", "They are fitted to E = −Σ J e·e over pairs of unit vectors, so a positive J favours parallel spins. There are 4 couplings, out to 8.5 Å, which take in those of longer bonds. Of the couplings, 3 are too small to tell from none, and taken as none. The fit misses the energies by 0.26 meV per spin, where those energies span 1.1 meV per spin. The spins are Mn 5.0 μB, by the orders' net moments.", "The chief couplings in meV, each with the first atom's number of such neighbours and how their spins lie: Mn–Mn −0.39 (2 at 7.05 Å, opposed).", "All of one atom's couplings add up to: Mn +0.78 meV. In such a sum each counts as positive where it favours this order. In the model, parallel spins lie 0.78 meV per spin above this order, with the structure held.", "In the model this order is stable against every small turn, so no spiral, canting or other order lies lower.", "In a classical Monte Carlo (UppASD) it orders at 0.10 K, against 3.0 K in mean field. Its couplings of over a twentieth of the strongest join the spins only into chains. The Monte Carlo's figure then rests on what little holds the order together, and on the shape of the sample that was simulated, so it isn't given as a value. Whether and where the real crystal orders would also depend on quantum fluctuations and on the anisotropy, which is left out. The Curie–Weiss temperature is −3.0 K for these classical spins.", "Magnons, by UppASD's linear spin-wave theory without anisotropy: their band is 0.31 meV wide, and long waves travel at 0.24 km/s in the fastest direction. The long waves' speed in the slowest direction couldn't be settled."]}, "run_times": {"this_property": ["r²SCAN+U+rVV10 single point, 12 runs (spin-polarised): from 10 s (16 atoms, 3×3×3 k-mesh) to 38 s (32 atoms, 12 k-points) on 16 vCPUs, summing to 4.8 min.", "UppASD, classical Heisenberg Monte Carlo temperature scan with the model's ground state and spin waves (2 spins and 2 couplings per cell, supercells of some thousands of spins): 31 s on 16 vCPUs (AMD EPYC).", "Together these used 85 vCPU-minutes."]}}